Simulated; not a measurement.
{"material": "amorphous SiO₂/largely crystalline HfO₂ with an oxide layer of 50% Ge and 50% La, at 3.6×10¹⁴ cations/cm²", "family": "thinner and thicker dipole layers between amorphous silica and largely crystalline hafnia", "design": {"dopant": "La", "codopant": "Ge", "share": 50, "cations": 4}, "added_cations_1e14_per_cm2": {"Ge": 1.81, "La": 1.81}, "method": "Learned potentials made this structure. NEP89 quenched the two films, and PET-MAD relaxed them, and then, with every mass set to 25 u, melted the middle of the stack at 5000 K, held it at 3200 K for 4.5 ps, cooled it to 1400 K in 9 ps and then to 100 K, and relaxed it. r²SCAN at 500 eV (PAW, Γ point, dipole correction) then relaxed it for up to 12 steps, towards 0.12 eV/Å. Atoms tagged 0 stayed where the potentials put them, and those tagged 2 moved as one body. The undoped stacks' and crystalline oxides' values were calculated beforehand in the DFT code, with the same PAW files. A threshold shift is the vacuum step of a blank, which is the same stack with a layer of HfO₂, less this stack's. The blank's layer has as many cations as this one. What HSE06 adds to the blank is taken from a blank with eight. No cell was tested for whether bonds still join the silica to the hafnia.", "check_against_measurements": "At this dose the method failed its check. With La, Al and Y, mean shifts from the blank were 0.165 V off, where predicting no shift gives 0.166, though the three came out in the measured order. From the stack with no layer, which wasn't the check's zero, they were 0.05 V off. The measured values were interpolated or scaled from other doses, and the other elements and quantities are unchecked at this one. No measured shift was compared for Ge. Measured with La alone, in other stacks: −55 mV for each 10¹⁴/cm² (Suarez-Segovia et al., IEEE Electron Device Letters), and −0.35 V from a cap of unknown dose (Sato et al., VLSI Symposium 2008).", "limits": "There is no silicon channel, gate metal or fixed charge, and the layer was put at the interface by hand. The potentials have no explicit long-range electrostatics. PET-MAD's energies favour large dipoles more than r²SCAN's do, so it probably exaggerates differences between layers. The slab's free faces can set its gap. The melt's height is fixed by an assumed volume for each oxide, which the added thickness mostly repeats.", "note": "This is one small glass. Its step scatters from glass to glass by 0.6 to 1.2 V, depending on the layer, so only the mean of many is a prediction. A state's shares are as the DFT code divides it among the atoms, and another division would give other shares.", "zero_of_the_shifts": "The blank only adds HfO₂ to HfO₂, which should shift nothing, yet its vacuum step lies 0.21 ± 0.05 V from that of the stack with no layer, for an unknown cause. So the zero of these shifts is unsure by about that much, and those from the blank were mostly more negative than the measured ones.", "threshold_shift_of_all_cells_V": {"mean": -0.225, "standard_error": 0.069, "cells": 127, "mean_from_the_stack_with_no_layer": -0.007}, "r2SCAN": {"vacuum_step_hafnia_less_silica_eV": -1.577, "slab_gap_eV": 4.54, "highest_filled_state_shares": {"Si": 0.0, "O": 0.96, "Hf": 0.04, "La": 0.0, "Ge": 0.0}, "lowest_empty_state_shares": {"Si": 0.0, "O": 0.41, "Hf": 0.58, "La": 0.01, "Ge": 0.0}, "threshold_shift_V": -0.247, "largest_force_left_eV_per_angstrom": 0.085, "dopants": {"Ge": {"effective_coordination_number": 3.91, "oxygen_bond_angstrom": 1.748, "share_of_its_oxygens_on_Si": 0.29, "share_of_its_oxygens_on_Hf": 0.57}, "La": {"effective_coordination_number": 4.31, "oxygen_bond_angstrom": 2.376, "share_of_its_oxygens_on_Si": 0.62, "share_of_its_oxygens_on_Hf": 0.62}}, "Si_O_Si_bridges": 42, "oxygens_on_one_Si": 13, "O_O_bonds": 0}, "structure_from_the_learned_potentials": {"cell_angstrom": [10.5, 10.5, 28.0], "elements": "Si O Si O O O O O O Si O O Si O O O Si O O O Si O O O Si O O O O O Si O Si Si Si Si Si Si O O O O O Si Si O O O Si O O Si O Si Si O O Si O Si O O O O Si O O O O O Si O O Hf O O O O O O O O Hf Hf O Hf O O Hf O O O O O O O O O Hf Hf Hf Hf Hf Hf Hf O Hf O O O O O Hf Hf Hf Hf O O O Hf O O O Hf O O O Hf O O O O O Hf Hf O O O O Hf O Hf O O O O O O La Ge O La Ge O O", "tags": "00101001100001000111111100000101000011100011011011010110011001000110111021122122111211212121211222121211122111121121221122221122221212211212122111111111111", "positions_angstrom": [[4.132, 8.754, 6.128], [2.688, 8.373, 5.426], [1.844, 8.78, 13.325], [7.721, 10.191, 6.489], [8.624, 8.382, 12.527], [3.812, 10.216, 6.736], [1.936, 1.716, 6.246], [4.021, 3.054, 10.334], [3.461, 0.847, 13.921], [5.612, 3.394, 6.84], [0.353, 2.418, 8.336], [10.269, 0.332, 6.842], [8.254, 7.881, 8.663], [9.19, 2.611, 10.535], [8.756, 3.938, 8.098], [3.432, 5.638, 8.546], [9.342, 2.672, 8.93], [2.49, 1.213, 11.298], [1.504, 4.946, 12.245], [6.621, 2.812, 10.886], [4.206, 8.069, 11.529], [5.64, 5.144, 10.471], [8.186, 1.931, 12.921], [1.342, 6.334, 10.1], [0.407, 1.832, 6.798], [3.043, 1.366, 8.516], [9.001, 9.326, 8.646], [4.945, 4.82, 6.416], [0.233, 7.231, 5.747], [1.143, 7.609, 12.467], [9.237, 6.753, 6.186], [3.409, 7.879, 10.125], [8.638, 3.799, 6.471], [2.546, 6.866, 9.171], [3.883, 5.871, 6.991], [1.753, 7.31, 6.273], [0.8, 6.263, 11.621], [7.914, 1.95, 11.332], [4.845, 0.601, 10.384], [9.83, 2.774, 5.97], [2.514, 5.866, 6.096], [5.71, 3.415, 8.444], [1.38, 2.376, 13.465], [6.869, 1.491, 17.396], [7.04, 8.724, 6.27], [4.54, 6.674, 12.228], [7.651, 0.002, 17.139], [8.46, 1.379, 8.452], [5.503, 3.614, 10.018], [1.193, 10.271, 13.035], [4.424, 7.41, 7.016], [8.365, 7.046, 11.674], [5.634, 8.903, 5.466], [5.695, 5.565, 12.05], [2.203, 1.087, 12.918], [9.16, 6.843, 7.809], [8.917, 5.226, 5.758], [3.534, 1.531, 10.093], [7.956, 7.377, 10.137], [3.354, 1.25, 6.947], [6.888, 8.104, 7.792], [9.698, 6.124, 11.599], [7.098, 3.296, 6.174], [4.581, 2.198, 6.436], [8.854, 0.055, 7.602], [5.611, 8.84, 11.245], [7.478, 0.377, 10.962], [1.863, 7.658, 7.893], [7.179, 6.164, 12.342], [3.384, 8.875, 12.708], [5.943, 10.422, 11.362], [8.114, 7.74, 5.523], [9.129, 1.587, 22.52], [5.065, 10.432, 14.803], [7.971, 5.014, 18.827], [6.32, 1.585, 22.57], [9.13, 5.089, 22.517], [2.591, 0.012, 16.966], [1.39, 3.336, 20.758], [3.885, 8.586, 22.521], [2.736, 8.686, 18.823], [0.024, 5.053, 18.649], [1.541, 8.774, 16.901], [10.424, 10.334, 22.146], [8.059, 8.648, 18.899], [4.145, 3.429, 18.327], [3.88, 1.592, 22.516], [7.638, 2.921, 17.056], [7.758, 1.586, 21.047], [1.731, 8.562, 14.911], [3.921, 6.835, 20.561], [10.497, 8.425, 18.197], [9.136, 8.588, 22.52], [5.977, 0.243, 12.965], [2.431, 6.897, 17.084], [3.877, 5.089, 22.521], [6.319, 5.085, 22.571], [3.915, 3.343, 20.561], [6.587, 8.553, 17.137], [5.174, 6.836, 22.147], [6.548, 5.228, 17.249], [2.509, 5.087, 21.045], [9.211, 3.321, 18.461], [9.335, 6.773, 18.403], [4.036, 6.881, 18.451], [6.64, 3.336, 20.757], [10.427, 6.836, 22.142], [5.383, 4.363, 13.041], [6.699, 9.11, 15.023], [2.824, 1.55, 18.92], [2.492, 3.247, 17.071], [9.166, 3.335, 20.563], [1.493, 5.078, 17.123], [1.409, 1.578, 17.366], [7.757, 5.086, 21.046], [4.083, 10.275, 18.439], [9.169, 10.335, 20.563], [1.071, 5.087, 22.568], [5.319, 8.603, 18.789], [9.294, 10.291, 18.42], [1.07, 1.585, 22.574], [6.326, 8.588, 22.572], [6.644, 10.335, 20.755], [5.17, 3.336, 22.144], [7.837, 6.951, 17.09], [6.126, 1.344, 15.71], [6.645, 6.838, 20.76], [5.177, 10.334, 22.145], [1.393, 10.337, 20.758], [3.92, 10.333, 20.564], [10.479, 1.672, 18.722], [9.17, 6.838, 20.56], [7.789, 4.941, 15.496], [2.512, 8.587, 21.047], [2.506, 1.587, 21.047], [7.948, 1.531, 18.933], [5.261, 5.131, 18.836], [1.396, 6.838, 20.753], [1.77, 4.837, 15.103], [10.42, 3.335, 22.147], [0.079, 10.496, 16.772], [7.762, 8.586, 21.048], [1.077, 8.585, 22.57], [10.251, 6.194, 16.399], [10.275, 3.501, 16.623], [9.869, 4.303, 13.937], [2.791, 5.069, 18.83], [4.818, 9.624, 16.618], [8.342, 10.084, 13.779], [1.13, 4.085, 13.703], [5.402, 1.524, 18.205], [6.667, 3.232, 14.371], [9.52, 4.826, 15.552], [5.186, 3.886, 16.616], [5.349, 6.844, 16.881]]}, "structure_after_r2SCAN": {"cell_angstrom": [10.5, 10.5, 28.0], "elements": "Si O Si O O O O O O Si O O Si O O O Si O O O Si O O O Si O O O O O Si O Si Si Si Si Si Si O O O O O Si Si O O O Si O O Si O Si Si O O Si O Si O O O O Si O O O O O Si O O Hf O O O O O O O O Hf Hf O Hf O O Hf O O O O O O O O O Hf Hf Hf Hf Hf Hf Hf O Hf O O O O O Hf Hf Hf Hf O O O Hf O O O Hf O O O Hf O O O O O Hf Hf O O O O Hf O Hf O O O O O O La Ge O La Ge O O", "tags": "00101001100001000111111100000101000011100011011011010110011001000110111021122122111211212121211222121211122111121121221122221122221212211212122111111111111", "positions_angstrom": [[4.132, 8.754, 6.128], [2.688, 8.373, 5.426], [1.693, 8.642, 13.081], [7.721, 10.191, 6.489], [8.66, 8.363, 12.593], [3.812, 10.216, 6.736], [1.936, 1.716, 6.246], [4.038, 3.044, 10.364], [3.202, 0.842, 13.722], [5.612, 3.394, 6.84], [0.353, 2.418, 8.336], [10.269, 0.332, 6.842], [8.254, 7.881, 8.663], [9.161, 2.577, 10.539], [8.756, 3.938, 8.098], [3.432, 5.638, 8.546], [9.342, 2.672, 8.93], [2.362, 1.214, 11.135], [1.308, 4.707, 11.948], [6.59, 2.774, 10.969], [4.173, 8.062, 11.478], [5.707, 5.137, 10.433], [8.103, 1.698, 12.904], [1.284, 6.207, 9.91], [0.407, 1.832, 6.798], [3.043, 1.366, 8.516], [9.001, 9.326, 8.646], [4.945, 4.82, 6.416], [0.233, 7.231, 5.747], [1.257, 7.431, 12.157], [9.237, 6.753, 6.186], [3.313, 7.93, 10.123], [8.638, 3.799, 6.471], [2.546, 6.866, 9.171], [3.883, 5.871, 6.991], [1.753, 7.31, 6.273], [0.717, 6.108, 11.402], [7.902, 1.85, 11.312], [4.779, 0.565, 10.278], [9.83, 2.774, 5.97], [2.514, 5.866, 6.096], [5.71, 3.415, 8.444], [0.968, 2.151, 13.229], [6.335, 1.091, 16.992], [7.04, 8.724, 6.27], [4.481, 6.665, 12.136], [7.155, -0.405, 16.717], [8.46, 1.379, 8.452], [5.521, 3.601, 10.025], [1.075, 10.1, 12.714], [4.424, 7.41, 7.016], [8.33, 7.084, 11.675], [5.634, 8.903, 5.466], [5.675, 5.592, 12.006], [1.962, 0.992, 12.697], [9.16, 6.843, 7.809], [8.917, 5.226, 5.758], [3.508, 1.549, 10.053], [7.913, 7.452, 10.15], [3.354, 1.25, 6.947], [6.888, 8.104, 7.792], [9.622, 6.118, 11.489], [7.098, 3.296, 6.174], [4.581, 2.198, 6.436], [8.854, 0.055, 7.602], [5.565, 8.823, 11.177], [7.41, 0.34, 10.811], [1.863, 7.658, 7.893], [7.123, 6.23, 12.342], [3.356, 8.833, 12.731], [5.895, 10.409, 11.23], [8.114, 7.74, 5.523], [8.566, 1.201, 22.064], [4.622, 9.989, 14.38], [7.408, 4.633, 18.35], [5.757, 1.198, 22.115], [8.567, 4.703, 22.062], [2.002, -0.357, 16.576], [0.827, 2.95, 20.303], [3.322, 8.199, 22.066], [2.179, 8.321, 18.391], [-0.547, 4.661, 18.225], [1.012, 8.378, 16.552], [9.861, 9.948, 21.691], [7.492, 8.248, 18.45], [3.599, 3.026, 17.881], [3.317, 1.206, 22.06], [7.13, 2.501, 16.621], [7.194, 1.2, 20.592], [1.39, 8.319, 14.602], [3.358, 6.449, 20.106], [9.924, 8.068, 17.788], [8.573, 8.201, 22.065], [5.778, 0.291, 12.81], [1.888, 6.53, 16.698], [3.314, 4.703, 22.066], [5.756, 4.699, 22.116], [3.352, 2.956, 20.106], [6.032, 8.15, 16.705], [4.611, 6.45, 21.691], [5.989, 4.842, 16.761], [1.946, 4.701, 20.59], [8.666, 2.947, 17.998], [8.764, 6.385, 17.949], [3.508, 6.496, 18.011], [6.077, 2.95, 20.302], [9.864, 6.45, 21.687], [5.205, 4.414, 12.946], [6.238, 8.726, 14.651], [2.264, 1.189, 18.47], [1.939, 2.868, 16.64], [8.603, 2.949, 20.108], [0.956, 4.71, 16.72], [0.848, 1.219, 16.877], [7.194, 4.7, 20.591], [3.534, 9.924, 17.999], [8.606, 9.948, 20.107], [0.508, 4.7, 22.113], [4.752, 8.22, 18.35], [8.753, 9.895, 17.983], [0.507, 1.199, 22.119], [5.763, 8.201, 22.117], [6.08, 9.949, 20.299], [4.607, 2.95, 21.689], [7.288, 6.565, 16.618], [5.638, 0.894, 15.409], [6.082, 6.451, 20.305], [4.614, 9.948, 21.69], [0.83, 9.95, 20.303], [3.357, 9.947, 20.108], [9.92, 1.271, 18.23], [8.607, 6.451, 20.105], [7.268, 4.487, 15.056], [1.95, 8.201, 20.592], [1.943, 1.2, 20.592], [7.389, 1.13, 18.498], [4.716, 4.748, 18.367], [0.833, 6.452, 20.297], [1.408, 4.604, 14.763], [9.857, 2.949, 21.692], [-0.552, 10.107, 16.22], [7.199, 8.2, 20.593], [0.514, 8.198, 22.114], [9.712, 5.84, 15.988], [9.755, 3.15, 16.148], [9.516, 4.158, 13.48], [2.246, 4.679, 18.396], [4.256, 9.256, 16.189], [8.143, 9.951, 13.991], [0.762, 3.878, 13.364], [4.868, 1.128, 17.825], [6.027, 2.716, 13.971], [8.987, 4.484, 15.087], [4.654, 3.444, 16.187], [4.792, 6.462, 16.42]]}, "run_times": ["melt and quench of 2 cells with the learned potential PET-MAD, 64 runs (155 atoms): 2,180 to 5,433 s each on 4 vCPUs (AMD EPYC, Intel Xeon).", "r²SCAN relaxation, 128 runs (155 atoms): 104 to 811 s each on 16 vCPUs (AMD EPYC, Intel Xeon).", "HSE06 single point, 4 runs (155 atoms): 494 to 588 s each on 16 vCPUs (AMD EPYC)."]}